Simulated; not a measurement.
{"formula": "Ag2GeS3", "space_group": "Cmc2_1", "property": "barrier to an ion's migration", "of": {"ion": "Ag", "charge": 1, "mechanism": "interstitial", "path": "the easiest"}, "method": {"name": "HSE06 in a supercell, on paths from nudged elastic bands in the learned potential PET-MAD", "program": "The DFT code, with UPET 0.3.1 and ASE 3.30 for the paths", "known_error": "In our tests on 21 barriers of charged defects in insulators, nearly all of them vacancies, HSE06 missed the measured one by 0.16 eV on average and was too low in 17, where r²SCAN missed by 0.13 eV."}, "notes": ["The barrier is the least energy, above the lowest form of one isolated interstitial, at which the hops that were found join into an endless path. The energy to make the interstitial, its binding to other defects, and zero-point motion are left out.", "The supercell has 48 atoms and repeats every 9.5 Å, with the crystal's lattice held. The interstitial is made by adding Ag⁺, against a uniform background charge, so no polaron goes with it. The lattice is r²SCAN's, and HSE06's own could give another barrier. The potential has no notion of charge, so its own energies may be those of another charge.", "The potential's own figures, the hops' lengths and the size corrections come from structures that the learned potential PET-MAD relaxed and DFT didn't. The potential was trained on r²SCAN, and has no notion of charge.", "Each energy has its own size correction, for the strain between the defect and its periodic copies, which the potential finds in a cell of 288 atoms.", "HSE06 samples the supercell's whole zone with a mesh of 4 k-points.", "The limiting hop is that of DFT's path, and needn't be the one that sets the potential's own barrier.", "The search follows a limited number of forms and hops, and can miss a lower path.", "Fixed settings of the search for hops, unless a run says otherwise: BFGS relaxes the defect's forms to 0.015 eV/Å or for 150 steps, whichever comes first. Each hop is first relaxed halfway along, in up to 5 of the roomiest ways past the atoms in between. Only hops that may bear on a barrier, and a few more, get a band, by one of those ways. Another way gets one only if its middle lies below that band's top, so a lower way can be missed. A band starts with 5 to 9 images between its ends, and has springs of 1 eV/Å² and the improved tangent. FIRE moves it to 0.3 eV/Å or for 25 steps, and then, with its top image climbing and looser limits for the others, to 0.04 eV/Å or for 80 steps. A band that passes a resting place is split there. A top image that hasn't settled is then moved on its own, by BFGS. A hop is given up if its ends relax to other places, if over 0.12 eV/Å is left on its top image, or if an atom jumps over 2.2 Å between images. In a larger cell BFGS relaxes each form and saddle to 0.01 eV/Å or for 110 steps, with a saddle kept from moving along its band. Any band still running 120 minutes into the search is stopped, and so is any relaxation at 180 minutes.", "Fixed settings of DFT's correction of a hop: it takes up to 10 quasi-Newton steps, which start from the potential's force constants and move no atom over 0.2 Å. They end once the next is predicted to change the energy by under 0.02 eV, or 0.06 after the last that is allowed, and that change is added. A saddle whose first forces reach 0.15 eV/Å (rms) is also tested by a step off it, if any step is left. HSE06 takes its own such steps after the semilocal functional's, from that one's geometry and force constants wherever it has settled the cell.", "The remaining notes are on the crystal's structure and ground state.", "r²SCAN puts Cu's and Ag's filled d levels too high, so such a compound's gap is typically 0.6 to 1.1 eV too narrow, and can close."], "caution": "The crystal's structure or ground state is in some doubt; see the notes after the results.", "structure": {"cell": {"a": 11.814, "b": 7.04, "c": 6.451}, "sites": [["Ag", "8b", 0.1549, 0.1475, 0], ["Ge", "4a", 0, 0.3407, 0.4713], ["S", "4a", 0, 0.3592, 0.8348], ["S", "8b", 0.1565, 0.1956, 0.3889]], "relaxed_in": "r²SCAN", "starting_structure": "a calculated one from the Materials Project"}, "values": {"barrier_eV": 0.03, "path_crosses_the_crystal": "along c", "hops_calculated_in_DFT": [{"between": "form B and form C", "length_Å": 1.03, "direction": "along ⟨122⟩", "saddle_above_the_lowest_form_eV": 0.0}, {"between": "form B and form C", "atoms_move_by_Å": [2.61, 2.19, 1.03], "saddle_above_the_lowest_form_eV": 0.03}, {"between": "form D and form D", "atoms_move_by_Å": [1.73, 1.61, 1.3], "saddle_above_the_lowest_form_eV": 0.03}, {"between": "form B and form A", "atoms_move_by_Å": [2.31, 2.21, 1.03], "saddle_above_the_lowest_form_eV": 0.04}, {"between": "form C and form C", "atoms_move_by_Å": [2.62, 2.19], "saddle_above_the_lowest_form_eV": 0.04}, {"between": "form B and form A", "atoms_move_by_Å": [1.03, 0.91], "saddle_above_the_lowest_form_eV": 0.05}, {"between": "form C and form A", "length_Å": 0.98, "direction": "along ⟨122⟩", "saddle_above_the_lowest_form_eV": 0.05}], "energy_above_the_lowest_form_eV": {"form B": 0.0, "form C": 0.0, "form A": 0.02, "form D": 0.03}, "neighbours_of_the_ion_that_moves_farthest": {"at_the_limiting_saddle": "2 S at 2.43 Å, 2 more S at 2.95 to 3.05 Å and 1 Ge at 3.30 Å", "nearest_other_atom_there": "Ag at 2.76 Å", "nearest_S_there_had_they_not_moved": "2.11 to 2.22 Å"}, "size_correction_in_the_barrier_eV": -0.02, "by_the_learned_potential_alone": {"barrier_eV": 0.05, "energies_along_the_limiting_hop_without_size_correction_eV": [0.0, 0.02, 0.04, 0.04, 0.05, 0.06, 0.05, 0.04, 0.01], "limiting_hop_bows_by_Å": 0.4}}, "ground_state": {"method": "r²SCAN", "program": "dft", "energy_above_hull_meV_per_atom": 5, "magnetic_order": "none"}, "notes_on_the_results": {"notes": ["As the potential relaxes it, without DFT, the interstitial can rest in several forms. Form A is at (0.22, 0.44, 0.11), with 4 S at 2.53 to 2.93 Å and 2 Ge at 3.20 to 3.67 Å. Form B, which is 0.02 eV higher, is a pair of Ag atoms 2.77 Å apart, in place of one on a site of Ag. Form C, which is 0.02 eV higher, is at (0.26, 0.35, 0.20), with 2 S at 2.41 to 2.45 Å, 2 more S at 3.01 to 3.15 Å and 3 Ge at 3.51 to 3.99 Å. Form D, which is 0.06 eV higher, is a pair of Ag atoms 2.74 Å apart, in place of one on a site of Ag.", "For comparison, r²SCAN by the DFT code puts the limiting saddle 0.06 eV above the same form of the interstitial, with the same correction for the cell's size, where HSE06 has 0.03.", "On the interstitial as r²SCAN had relaxed it, HSE06 found forces of 0.12 eV/Å (rms), and took 1 step, which moved atoms by up to 0.08 Å. On the saddle as r²SCAN had relaxed it, HSE06 found forces of 0.11 eV/Å (rms), and took 1 step, which moved atoms by up to 0.06 Å.", "Of 40 candidate hops, the potential has a finished band for 32. With no correction for the cell's size, it has the limiting hop's top at 0.06 eV. The lowest hops that this calculation left to the potential are one from form C to form D, in which 2 atoms move together, by 1.81 and 1.73 Å, with its top at 0.05 eV; one from form B to form D, in which 3 atoms move together, by 1.84, 1.73 and 1.03 Å, at 0.06 eV; one from form B to form D, of 3.24 Å, at 0.09 eV. Those with no finished band include one from form C to form D, of 1.30 Å, whose roughly relaxed middle lies at 0.05 eV.", "In the supercell the potential has 0.06 eV for the saddle that limits its own easiest path, and on the same structures, with no atom moved, a second potential, PET-OMat, has 0.03 eV.", "The remaining notes are on the crystal's structure and ground state.", "The crystal lies 5 meV per atom above another structure of this formula, one from our own calculations in space group Cc."]}, "run_times": {"this_property": ["HSE06 single point, 23 runs: from 32 s (12 atoms, 36 k-points) to 3.6 min (49 atoms, 4 k-points, charged cell) on 16 vCPUs, summing to 30 min.", "r²SCAN single point, 23 runs: from 9 s (12 atoms, 36 k-points) to 36 s (49 atoms, 4 k-points, charged cell) on 4 vCPUs (AMD EPYC), summing to 11 min.", "The learned potential PET-MAD, relaxations and nudged elastic bands for an interstitial's hops, then single points of the smaller cell in PET-OMat (49 atoms, at least 32 paths, minima and saddles relaxed again with 289 atoms): 34 min on 16 vCPUs (AMD EPYC).", "The learned potential PET-MAD, finite-difference Hessian to precondition DFT's steps, 11 runs (49 atoms): 27 to 43 s each on 4 vCPUs (AMD EPYC), summing to 7.1 min.", "Together these used 18 vCPU-hours."]}}